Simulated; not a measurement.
{"formula": "Ca3ZrSi2O9", "space_group": "P2_1/c", "property": "point defect", "of": {"defect": "F on O's site", "site": ["O", "4e", 0.3425, 0.6083, 0.0154]}, "method": {"name": "HSE06 supercell at one k-point, with the atoms held where r²SCAN left them after a search in PBEsol, and corrected for its size", "program": "VASP 6.6.1, with our DFT code for the band gap and the permittivities, and pydefect 0.10.1 for the correction"}, "notes": ["Only the nearest neighbours are listed, so longer bonds may be left out.", "The remaining notes are on the crystal's structure and ground state.", "The gap in r²SCAN is typically 20 to 30% too narrow, by our tests."], "caution": "Some of these results are doubtful; see the notes after them.", "values": {"host_band_gap_eV": 6.33, "stable_charges": [1, 0, -1], "transition_levels": [{"charges": "+1/0", "above_valence_band_eV": 5.34, "below_conduction_band_eV": 0.99}, {"charges": "0/-1", "above_valence_band_eV": 6.14, "below_conduction_band_eV": 0.2}]}, "structure": {"cell": {"a": 7.374, "b": 10.181, "c": 10.425, "beta": 91.09}, "sites": [["Ca", "4e", 0.1183, 0.1721, 0.0883], ["Ca", "4e", 0.3646, 0.0788, 0.3871], ["Ca", "4e", 0.3732, 0.6955, 0.4003], ["Zr", "4e", 0.1228, 0.5643, 0.1149], ["Si", "4e", 0.1674, 0.6234, 0.6833], ["Si", "4e", 0.4017, 0.1352, 0.809], ["O", "4e", 0.0856, 0.0047, 0.2532], ["O", "4e", 0.095, 0.111, 0.511], ["O", "4e", 0.1063, 0.7363, 0.2436], ["O", "4e", 0.1418, 0.6191, 0.5308], ["O", "4e", 0.3061, 0.5002, 0.2631], ["O", "4e", 0.3425, 0.6083, 0.0154], ["O", "4e", 0.3557, 0.235, 0.2246], ["O", "4e", 0.3792, 0.1679, 0.9585], ["O", "4e", 0.3834, 0.6063, 0.7265]], "relaxed_in": "r²SCAN", "starting_structure": "a measured one from the Crystallography Open Database"}, "ground_state": {"method": "r²SCAN", "program": "our DFT code", "energy_above_hull_meV_per_atom": 0, "magnetic_order": "none"}, "notes_on_the_results": {"notes": ["Charges from +1 to −1 were calculated, in a supercell of 120 atoms whose images lie 12.6 Å apart. There, at one mean-value k-point, away from Γ, VASP relaxed 13 defect structures with PBEsol, and then, with r²SCAN, the best at each charge that the defect held. A relaxation stops, often at its first step in the second functional, once it is predicted to gain under 4 meV more in the first or 8 meV in the second, and that gain is counted. One that runs out of steps may have up to 50 meV left. The size correction (after Kumagai and Oba) uses a static permittivity of 10.1 to 12.6 by axis. Of three sites it is on the one that is lowest at a charge of +1, by 0.89 and 1.88 eV in PBEsol. Its other charges were started only there, and on another site its levels may differ. Of the nine sites that O has, only three were calculated.", "VASP then ran HSE06 on three of the defect's structures and on the perfect cell, with the atoms held. Those are the states that were stable in r²SCAN or might become so, and the hybrid hasn't tested any other charge. The valence-band top is the perfect cell's highest level, moved by r²SCAN's step from its k-point to the true top, and the gap of 6.3 eV is HSE06's by our DFT code.", "As the Fermi level rises through the gap, the defect's charge goes from +1 to 0, then −1. (+1/0) lies 5.34 eV above the valence-band top and 0.99 eV below the conduction-band bottom. (0/−1) lies 6.14 eV above the valence-band top and 0.20 eV below the conduction-band bottom.", "Counting from the valence-band top, the study from r²SCAN's energies, in the same gap, has (+1/0) at 5.31 eV; (0/−1) at 5.95 eV.", "At a charge of +1, it has 1 Zr at 2.20 Å and 3 Ca at 2.40 to 2.52 Å, where O had 1 Zr at 1.99 Å and 3 Ca at 2.34 to 2.39 Å. At a charge of 0, with one unpaired electron and 90% of the atoms' spin on one Zr, it has 1 Zr at 2.30 Å, 3 Ca at 2.32 to 2.40 Å and 1 O at 2.79 Å, where O had 1 Zr at 1.99 Å, 3 Ca at 2.34 to 2.39 Å and 1 O at 2.82 Å. At a charge of −1, it has 1 Zr at 2.28 Å, 3 Ca at 2.29 to 2.43 Å and 1 O at 2.74 Å, where O had 1 Zr at 1.99 Å, 3 Ca at 2.34 to 2.39 Å and 1 O at 2.82 Å.", "In the study in r²SCAN, the last electron at a charge of −1 is bound hardly more deeply, if at all, than one that traps itself in the perfect crystal, which gains 1.03 eV with its self-interaction avoided. So it may belong or pass to the host, and that charge may not be stable. HSE06 often makes so wide a gap too narrow, by a few tenths of an eV or, in the widest, by over 2 eV, so levels may lie further from one edge or both than is given, and one just inside the true gap may be missed."], "on_the_method": {"known_error": "Twenty donors' levels were 0.13 eV from measured ones on average, but the eight deeper than 0.1 eV were 0.3 off and the worst 1.2."}}, "run_times": {"this_property": ["Our DFT code, r²SCAN single point (60 atoms, 12 k-points): 11 s on 16 vCPUs (AMD EPYC).", "Our DFT code, HSE06 single point with band energies (60 atoms, 12 k-points, bands at 4 k-points): 5.7 min on 32 vCPUs (AMD EPYC).", "Our DFT code, r²SCAN single point with band energies (60 atoms, 36 k-points, bands at 4 k-points): 20 s on 16 vCPUs (AMD EPYC).", "Our DFT code, r²SCAN DFPT Γ-point phonons, permittivity and Born charges with their ground state (60 atoms, 12 k-points, further k-points of its own for the field's response): 5.7 min on 16 vCPUs (AMD EPYC).", "pydefect, finite-size charge corrections, 14 runs: 2 to 4 s each on 4 vCPUs, summing to 34 s.", "Its runs, timed or not, include those on the perfect crystal, and the semilocal search for the defect's structures."]}}